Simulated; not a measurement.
{"molecule": "Mo(CO)5(py)", "what": "How pentacarbonyl(pyridine)molybdenum ionises, takes up an electron and breaks into ions, in the gas", "formula": "C10H5MoNO5", "ligands": {"CO": "carbonyl", "py": "pyridine"}, "about": "Each species is calculated as one molecule in vacuum, in its lowest form found. Molecules are chosen to fill series, and some have never been made.", "series": ["The ions of Mo(CO)5L (L neutral), in the gas", "Ions by the loss of CO from Mo(CO)5L (L neutral), in the gas", "Ions by the loss of L from Mo(CO)5L (L neutral), in the gas"], "method": {"program": "PySCF 2.15.1, with density fitting. Our own code converges most of its orbitals, by direct minimisation, moves the atoms, and does some of its sums in a faster order.", "structures": "Relaxed in ωB97X-D3(BJ) and def2-TZVP (def2-SVP on C and H past 12 atoms), with core potentials beyond Kr, and with diffuse s and p functions for an anion. Differences of its forces gave the harmonic vibrations. Hirshfeld's charges and spins rest on spherical, spin-restricted Hartree–Fock atoms in their ground configurations, with fractional fillings.", "search": "A neutral's shapes, conformers and spins were searched with the learned potential OrbMol-v2, and then with DFT. Each ion was relaxed in its likely spins, first in def2-SVP, from the neutral's structure, from forms that the potential proposed and, with up to 8 atoms, from stretched and bent ones. It's the lowest form that any start reached, even if its bonds changed. Other isomers weren't searched for, and may lie lower. A second search for Mo(CO)5(py)⁻ started with a neutral ligand pulled off.", "energies": "Differences of single points on those structures, with all electrons and scalar relativity (X2C), in x2c-TZVPPall with diffuse s, p and d functions (on H, x2c-TZVPall with a diffuse s). Each electronic state is the lowest found in ωB97X-D3(BJ), and the other methods start from it. Open shells are unrestricted, and so is a singlet where that was found to lower it. The main method is ωB97M-V, whose VV10 term is added after convergence, and B2GP-PLYP is a double hybrid. Each species has the spin that is lowest in ωB97M-V, unless all three other functionals put another lower. PBE0, and r²SCAN more so, tend to spread a hole or an extra electron too widely, which makes such ions too stable. An anion counts only if it holds its electron, in ωB97M-V and at its own structure, since the energy of one that doesn't depends on the basis.", "shared_terms": "Every method's value includes the same spin–orbit shift, from two-component X2C with Boettger's screening, in a split-valence basis, with 30% exact and 70% non-collinear Slater exchange, whose spin part is scaled where a transition metal's spin would otherwise change. In tests that scaling itself lowered a state by up to 0.14 eV (2% of an ionisation energy), and which states had it isn't recorded. The shift can also miss much of a degenerate level's lowering, which matters most in small radicals of heavy metals. Adiabatic values and thresholds are for 0 K, with the same unscaled zero-point energies. Vertical ones have none. An affinity is positive where the anion lies below the neutral.", "neutrals_whose_search_was_refined_in_PBE0-D3(BJ)_in_dft": ["Mo(CO)5(py)", "Mo(CO)4(py)", "CO", "Mo(CO)5", "pyridine"]}, "checks_against_measurements": ["On 24 measured vertical ionisation energies of transition metals' compounds (d⁰ and d¹⁰ halides and oxides, metallocenes and two carbonyls), ωB97M-V is off by a mean of 0.22 eV (2.3%), which passes the limit of 5% that was set beforehand, as do its trends. It had no case like this one, so this counts as unchecked.", "On 23 measured adiabatic ionisation energies of transition metals' compounds (small oxides, carbonyls, Cp compounds and three monofluorides), ωB97M-V is off by a mean of 0.22 eV (2.9%), which passes the limit of 5% that was set beforehand, as do its trends. It had no case like this one, so this counts as unchecked.", "On 36 measured adiabatic electron affinities of transition metals' compounds (mostly oxides and carbonyls, with only two halides), ωB97M-V is off by a mean of 0.20 eV (9.8%), which passes the limit of 12% that was set beforehand, as do its trends. It had no case like this one, so this counts as unchecked.", "On 14 measured vertical detachment energies (two thirds of them of metal halides' closed-shell anions), ωB97M-V is off by a mean of 0.13 eV (2.7%), but that is too few to judge. It gave no value for 1 more. Its mean signed error is -2.0%, and its largest is 0.22 eV. Its differences between related molecules are 17% off, and 5 of the 5 that are clearly not zero have the right sign. The other methods' mean errors are PBE0-D3(BJ) 11.1% on 14, r²SCAN-D4 15.0% on 14, B2GP-PLYP-D3(BJ) 5.4% on 14, CCSD(T) 1.2% on 14.", "On 16 measured thresholds of dissociative ionisation (of halomethanes, three hydrides and three carbonyls), ωB97M-V is off by a mean of 0.25 eV (2.1%), which passes the limit of 3% that was set beforehand, as do its trends. It had no case like this one, so this counts as unchecked.", "Vertical affinities and the other thresholds have no check of their own."], "check_of_the_search": "120 of these molecules, of up to 25 atoms, were drawn at random and calculated again from other starts, with twice the search. Of 63 main-group ones, 59 kept their ionisation energies and adiabatic affinity within 0.05 eV (about 0.5% of an ionisation energy), and in 1 a value changed by over 0.2 eV or only one search found the ion. Of 57 with a transition metal, 54 kept their ionisation energies and adiabatic affinity within 0.05 eV (about 0.5% of an ionisation energy), and in none a value changed by over 0.2 eV or only one search found the ion.", "check_in_a_second_code": "Psi4 1.11 repeated ωB97M-V's single points for 56 small molecules drawn at random, from its own first guess and with no search for the electronic state. Of 99 adiabatic ionisation energies and affinities, 88 agree within 0.02 eV (about 0.2% of an ionisation energy, or 1% of an affinity), and 9 differ by over 0.1 eV. In 8 of those Psi4's total energies are the higher, as they would be if it stopped in a higher state. The median difference is 0.3 meV. ", "doubts": ["Some of these results are doubtful; see the notes after them."], "ionisation": {"vertical_ionisation_energy": {"eV": {"ωB97M-V": 7.19, "PBE0-D3(BJ)": 7.49, "r²SCAN-D4": 7.61, "B2GP-PLYP-D3(BJ)": 7.6}, "agreement": "They agree on its sign, and span 0.42 eV (6% of ωB97M-V's).", "of_which_eV": {"spin–orbit": -0.01}}, "adiabatic_ionisation_energy": {"eV": {"ωB97M-V": 6.84, "PBE0-D3(BJ)": 7.26, "r²SCAN-D4": 7.43, "B2GP-PLYP-D3(BJ)": 7.39}, "agreement": "They agree on its sign, and span 0.59 eV (9% of ωB97M-V's).", "of_which_eV": {"zero-point": -0.02, "spin–orbit": 0.0}}, "the_ion's_relaxation_from_the_neutral's_structure_in_ωB97M-V_eV": -0.33, "the_orbital_that_is_emptied_in_ωB97M-V": {"percent_on": {"Mo 4d": 65, "O 2p": 17, "C 2p": 15}, "rms_radius_Å": 1.9, "without_that_electron_it_is_a": "doublet"}}, "attachment": {"vertical_electron_affinity": {"eV": {"ωB97M-V": 0.39, "PBE0-D3(BJ)": 0.58, "r²SCAN-D4": 0.74, "B2GP-PLYP-D3(BJ)": 0.35}, "agreement": "They agree on its sign, and span 0.39 eV (100% of ωB97M-V's).", "of_which_eV": {"spin–orbit": 0.0}}, "adiabatic_electron_affinity": {"eV": {"ωB97M-V": 0.68, "PBE0-D3(BJ)": 0.83, "r²SCAN-D4": 0.97, "B2GP-PLYP-D3(BJ)": 0.66}, "agreement": "They agree on its sign, and span 0.31 eV (46% of ωB97M-V's).", "of_which_eV": {"zero-point": 0.14, "spin–orbit": 0.0}}, "anion's_vertical_detachment_energy": {"eV": {"ωB97M-V": 0.8, "PBE0-D3(BJ)": 0.93, "r²SCAN-D4": 1.01, "B2GP-PLYP-D3(BJ)": 0.71}, "agreement": "They agree on its sign, and span 0.30 eV (38% of ωB97M-V's).", "of_which_eV": {"spin–orbit": 0.0}}, "the_ion's_relaxation_from_the_neutral's_structure_in_ωB97M-V_eV": -0.15, "the_extra_electron's_orbital_in_the_relaxed_anion_in_ωB97M-V": {"percent_on": {"C 2p": 69, "N 2p": 26}, "rms_radius_Å": 2.2, "without_that_electron_it_is_a": "singlet"}}, "breaking": {"a_threshold_is": "The least energy that an electron has to bring, for two parts at rest in their lowest forms. An ion can appear later than that, since no barrier or rate of breaking is calculated, and attachment happens only at the molecule's resonances, which aren't calculated either. A negative threshold means that the step gives out energy. To break a bond into neutrals or an ion pair, an electron usually has to excite the molecule first, which can take several eV more than the energy given. Only the breaks that are listed were calculated, and another, such as one within a ligand or the loss of H2 or HX, may need less.", "breaks": [{"parts": [{"species": "Mo(CO)4(py)", "name": "tetracarbonyl(pyridine)molybdenum", "spins": {"Mo(CO)4(py)": "singlet", "Mo(CO)4(py)⁺": "doublet", "Mo(CO)4(py)⁻": "doublet"}, "in_ωB97M-V_eV": {"adiabatic ionisation energy": 6.74, "adiabatic electron affinity": 0.97}}, {"species": "CO", "name": "carbon monoxide", "spins": {"CO": "singlet", "CO⁺": "doublet"}, "in_ωB97M-V_eV": {"adiabatic ionisation energy": 14.21}, "notes": ["No form of CO⁻ was found that holds its electron and lies less than 1 eV above CO, in ωB97X-D3(BJ) and without zero-point energy."]}], "thresholds": [{"bond dissociation energy at 0 K": "Mo(CO)5(py) → Mo(CO)4(py) + CO", "eV": {"ωB97M-V": 1.47, "PBE0-D3(BJ)": 1.64, "r²SCAN-D4": 1.67, "B2GP-PLYP-D3(BJ)": 1.63}, "agreement": "They agree on its sign, and span 0.20 eV (14% of ωB97M-V's).", "of_which_eV": {"zero-point": -0.09, "spin–orbit": 0.0}}, {"dissociative ionisation": "e⁻ + Mo(CO)5(py) → Mo(CO)4(py)⁺ + CO + 2 e⁻", "eV": {"ωB97M-V": 8.2, "PBE0-D3(BJ)": 8.75, "r²SCAN-D4": 8.94, "B2GP-PLYP-D3(BJ)": 8.91}, "agreement": "They agree on its sign, and span 0.74 eV (9% of ωB97M-V's).", "of_which_eV": {"zero-point": -0.11, "spin–orbit": 0.0}, "dissociation_energy_of_Mo(CO)5(py)⁺_into_these_in_ωB97M-V_eV": 1.36}, {"dissociative ionisation": "e⁻ + Mo(CO)5(py) → Mo(CO)4(py) + CO⁺ + 2 e⁻", "eV": {"ωB97M-V": 15.68, "PBE0-D3(BJ)": 15.61, "r²SCAN-D4": 15.5, "B2GP-PLYP-D3(BJ)": 15.66}, "agreement": "They agree on its sign, and span 0.18 eV (1% of ωB97M-V's).", "of_which_eV": {"zero-point": -0.08, "spin–orbit": 0.0}, "dissociation_energy_of_Mo(CO)5(py)⁺_into_these_in_ωB97M-V_eV": 8.84}, {"dissociative attachment": "e⁻ + Mo(CO)5(py) → Mo(CO)4(py)⁻ + CO", "eV": {"ωB97M-V": 0.5, "PBE0-D3(BJ)": 0.38, "r²SCAN-D4": 0.21, "B2GP-PLYP-D3(BJ)": 0.48}, "agreement": "They agree on its sign, and span 0.29 eV (58% of ωB97M-V's).", "of_which_eV": {"zero-point": -0.15, "spin–orbit": 0.0}, "dissociation_energy_of_Mo(CO)5(py)⁻_into_these_in_ωB97M-V_eV": 1.18}, {"ion pair": "e⁻ + Mo(CO)5(py) → Mo(CO)4(py)⁻ + CO⁺ + e⁻", "eV": {"ωB97M-V": 14.71, "PBE0-D3(BJ)": 14.35, "r²SCAN-D4": 14.04, "B2GP-PLYP-D3(BJ)": 14.5}, "agreement": "They agree on its sign, and span 0.67 eV (5% of ωB97M-V's).", "of_which_eV": {"zero-point": -0.15, "spin–orbit": 0.0}}]}, {"parts": [{"species": "Mo(CO)5", "name": "pentacarbonylmolybdenum", "spins": {"Mo(CO)5": "singlet", "Mo(CO)5⁺": "doublet", "Mo(CO)5⁻": "doublet"}, "in_ωB97M-V_eV": {"adiabatic ionisation energy": 7.85, "adiabatic electron affinity": 1.77}}, {"species": "pyridine", "name": "pyridine", "spins": {"pyridine": "singlet", "pyridine⁺": "doublet"}, "in_ωB97M-V_eV": {"adiabatic ionisation energy": 9.12}, "notes": ["No form of pyridine⁻ was found that holds its electron and lies less than 1 eV above pyridine, in ωB97X-D3(BJ) and without zero-point energy."]}], "thresholds": [{"bond dissociation energy at 0 K": "Mo(CO)5(py) → Mo(CO)5 + pyridine", "eV": {"ωB97M-V": 1.34, "PBE0-D3(BJ)": 1.41, "r²SCAN-D4": 1.45, "B2GP-PLYP-D3(BJ)": 1.59}, "agreement": "They agree on its sign, and span 0.25 eV (19% of ωB97M-V's).", "of_which_eV": {"zero-point": -0.07, "spin–orbit": 0.0}}, {"dissociative ionisation": "e⁻ + Mo(CO)5(py) → Mo(CO)5⁺ + pyridine + 2 e⁻", "eV": {"ωB97M-V": 9.2, "PBE0-D3(BJ)": 9.71, "r²SCAN-D4": 9.94, "B2GP-PLYP-D3(BJ)": 10.0}, "agreement": "They agree on its sign, and span 0.80 eV (9% of ωB97M-V's).", "of_which_eV": {"zero-point": -0.1, "spin–orbit": -0.01}, "dissociation_energy_of_Mo(CO)5(py)⁺_into_these_in_ωB97M-V_eV": 2.35}, {"dissociative ionisation": "e⁻ + Mo(CO)5(py) → Mo(CO)5 + pyridine⁺ + 2 e⁻", "eV": {"ωB97M-V": 10.46, "PBE0-D3(BJ)": 10.35, "r²SCAN-D4": 10.26, "B2GP-PLYP-D3(BJ)": 10.72}, "agreement": "They agree on its sign, and span 0.46 eV (4% of ωB97M-V's).", "of_which_eV": {"zero-point": -0.12, "spin–orbit": 0.0}, "dissociation_energy_of_Mo(CO)5(py)⁺_into_these_in_ωB97M-V_eV": 3.62}, {"dissociative attachment": "e⁻ + Mo(CO)5(py) → Mo(CO)5⁻ + pyridine", "eV": {"ωB97M-V": -0.43, "PBE0-D3(BJ)": -0.59, "r²SCAN-D4": -0.7, "B2GP-PLYP-D3(BJ)": -0.36}, "agreement": "They agree on its sign, and span 0.34 eV (79% of ωB97M-V's).", "of_which_eV": {"zero-point": -0.1, "spin–orbit": 0.0}, "dissociation_energy_of_Mo(CO)5(py)⁻_into_these_in_ωB97M-V_eV": 0.25}, {"ion pair": "e⁻ + Mo(CO)5(py) → Mo(CO)5⁻ + pyridine⁺ + e⁻", "eV": {"ωB97M-V": 8.69, "PBE0-D3(BJ)": 8.35, "r²SCAN-D4": 8.12, "B2GP-PLYP-D3(BJ)": 8.77}, "agreement": "They agree on its sign, and span 0.65 eV (7% of ωB97M-V's).", "of_which_eV": {"zero-point": -0.15, "spin–orbit": 0.0}}]}], "notes": ["In ωB97M-V the lowest dissociative ionisation here is e⁻ + Mo(CO)5(py) → Mo(CO)4(py)⁺ + CO + 2 e⁻, at 8.20 eV. It's the lowest in the other methods too.", "In ωB97M-V the lowest dissociative attachment here is e⁻ + Mo(CO)5(py) → Mo(CO)5⁻ + pyridine, at -0.43 eV. It's the lowest in the other methods too."]}, "structures": [{"species": "Mo(CO)5(py)", "spin": "singlet", "in_ωB97X-D3(BJ)": {"parts": [{"part": "Mo", "count": 1, "Hirshfeld_charge_e": 0.19}, {"part": "CO", "count": 1, "distances_Å": {"Mo–C": 1.979}, "Hirshfeld_charge_e": -0.14}, {"part": "CO", "count": 4, "distances_Å": {"Mo–C": 2.049}, "Hirshfeld_charge_e": -0.07}, {"part": "py", "count": 1, "distances_Å": {"Mo–N": 2.301}, "Hirshfeld_charge_e": 0.21}], "angles_degrees": {"C–Mo–C": [89, 90, 177, 178], "C–Mo–N": [91, 180]}, "zero_point_energy_eV": 3.635, "atoms_Å": "Mo 0.000 0.000 0.000; C 1.857 0.317 -0.606; O 2.937 0.502 -0.960; C -0.399 -0.876 -1.809; O -0.576 -1.355 -2.833; C 0.472 0.888 1.786; O 0.774 1.390 2.769; C 0.598 -1.818 0.733; O 0.978 -2.822 1.129; C -0.513 1.833 -0.762; O -0.754 2.860 -1.205; C -3.202 -0.091 -0.091; C -4.523 -0.300 0.293; C -4.780 -0.824 1.559; C -3.698 -1.116 2.388; C -2.410 -0.874 1.921; N -2.159 -0.370 0.704; H -2.961 0.316 -1.075; H -5.332 -0.053 -0.397; H -5.805 -1.001 1.894; H -3.841 -1.528 3.389; H -1.537 -1.090 2.540"}}, {"species": "Mo(CO)5(py)⁺", "spin": "doublet", "⟨S²⟩_in_ωB97M-V": 0.75, "spins_relaxed": ["doublet", "quartet"], "starts_relaxed": {"by the learned potential": 28, "by DFT": 3}, "in_ωB97X-D3(BJ)": {"parts": [{"part": "Mo", "count": 1, "Hirshfeld_charge_e": 0.33, "Hirshfeld_spin": 0.68}, {"part": "CO", "count": 1, "distances_Å": {"Mo–C": 2.075}, "Hirshfeld_charge_e": 0.06, "Hirshfeld_spin": 0.11}, {"part": "CO", "count": 4, "distances_Å": {"Mo–C": 2.097}, "Hirshfeld_charge_e": 0.07, "Hirshfeld_spin": 0.04}, {"part": "py", "count": 1, "distances_Å": {"Mo–N": 2.233}, "Hirshfeld_charge_e": 0.34, "Hirshfeld_spin": 0.05}], "angles_degrees": {"C–Mo–C": [85, 89, 95, 179], "C–Mo–N": [91, 180]}, "zero_point_energy_eV": 3.616, "atoms_Å": "Mo 0.000 0.000 0.000; C 1.947 0.333 -0.633; O 3.011 0.516 -0.978; C -0.449 -0.804 -1.884; O -0.675 -1.214 -2.914; C 0.497 0.810 1.869; O 0.792 1.227 2.879; C 0.611 -1.826 0.829; O 0.966 -2.797 1.288; C -0.563 1.834 -0.846; O -0.851 2.816 -1.330; C -3.143 -0.083 -0.120; C -4.460 -0.289 0.266; C -4.718 -0.803 1.537; C -3.638 -1.089 2.373; C -2.351 -0.854 1.909; N -2.095 -0.358 0.682; H -2.911 0.317 -1.108; H -5.270 -0.048 -0.427; H -5.744 -0.977 1.871; H -3.785 -1.493 3.377; H -1.487 -1.068 2.541"}}, {"species": "Mo(CO)5(py)⁻", "spin": "doublet", "⟨S²⟩_in_ωB97M-V": 0.77, "spins_relaxed": ["doublet", "quartet"], "starts_relaxed": {"by the learned potential": 22, "by DFT": 3}, "in_ωB97X-D3(BJ)": {"parts": [{"part": "Mo", "count": 1, "Hirshfeld_charge_e": 0.24, "Hirshfeld_spin": -0.01}, {"part": "CO", "count": 1, "distances_Å": {"Mo–C": 1.967}, "Hirshfeld_charge_e": -0.25, "Hirshfeld_spin": 0.02}, {"part": "CO", "count": 4, "distances_Å": {"Mo–C": 2.047}, "Hirshfeld_charge_e": -0.1, "Hirshfeld_spin": 0.01}, {"part": "py", "count": 1, "distances_Å": {"Mo–N": 2.23}, "Hirshfeld_charge_e": -0.59, "Hirshfeld_spin": 0.96}], "angles_degrees": {"C–Mo–C": [89, 90, 178], "C–Mo–N": [91, 180]}, "zero_point_energy_eV": 3.491, "atoms_Å": "Mo 0.000 0.000 0.000; C 1.848 0.308 -0.601; O 2.942 0.490 -0.957; C -0.410 -0.870 -1.807; O -0.573 -1.350 -2.837; C 0.466 0.879 1.789; O 0.789 1.387 2.767; C 0.582 -1.820 0.733; O 0.975 -2.829 1.117; C -0.510 1.832 -0.757; O -0.724 2.871 -1.198; C -3.194 -0.075 -0.115; C -4.495 -0.283 0.272; C -4.800 -0.816 1.561; C -3.669 -1.104 2.383; C -2.393 -0.871 1.932; N -2.094 -0.354 0.681; H -2.970 0.333 -1.104; H -5.294 -0.029 -0.434; H -5.825 -0.992 1.894; H -3.797 -1.517 3.390; H -1.533 -1.095 2.569"}}], "notes_on_the_results": {"doubts": ["ωB97M-V lies 0.55 eV outside the other functionals' range for e⁻ + Mo(CO)5(py) → Mo(CO)4(py)⁺ + CO + 2 e⁻ (and over 0.3 eV for the vertical ionisation energy, the adiabatic ionisation energy and 1 more threshold), so the main value is unsure. In smaller compounds of transition metals where it did so, CCSD(T) usually lay towards the others."]}, "run_times": ["ωB97X-D3(BJ) relaxations of a neutral species, with its vibrations, and its single points in four functionals and with spin–orbit coupling, and its ions at that structure, its Hartree–Fock orbitals and its dipole in small fields, in PySCF, 2 runs (20 to 22 atoms): 2,349 to 3,604 s each on 16 vCPUs (AMD EPYC).", "search over the ions' shapes, conformers and spins, with the learned potential OrbMol-v2, 4 runs (11 to 22 atoms): 30 to 201 s each on 4 vCPUs (AMD EPYC).", "ωB97X-D3(BJ) relaxations of a cation, with its vibrations, and its single points in four functionals and with spin–orbit coupling, in PySCF, 2 runs (20 to 22 atoms): 4,079 to 4,488 s each on 16 vCPUs (AMD EPYC).", "ωB97X-D3(BJ) relaxations of an anion, with its vibrations, and its single points in four functionals and with spin–orbit coupling, in PySCF, 2 runs (20 to 22 atoms): 4,244 to 5,381 s each on 16 vCPUs (AMD EPYC).", "ωB97X-D3(BJ) relaxations of an anion, with its vibrations, and its single points in four functionals and with spin–orbit coupling, in PySCF (22 atoms): 5,249 s on 32 vCPUs (Intel Xeon).", "ωB97X-D3(BJ) relaxations of a neutral species, with its vibrations, and its single points in four functionals and with spin–orbit coupling, and its ions at that structure, its Hartree–Fock orbitals and its dipole in small fields, in PySCF, 2 runs (2 to 11 atoms): 21 to 590 s each on 4 vCPUs (AMD EPYC).", "ωB97X-D3(BJ) relaxations of a cation, with its vibrations, and its single points in four functionals and with spin–orbit coupling, in PySCF, 2 runs (2 to 11 atoms): 26 to 1,861 s each on 4 vCPUs (AMD EPYC, Intel Xeon).", "ωB97X-D3(BJ) relaxations of an anion, in PySCF, 2 runs (2 to 11 atoms): 14 to 216 s each on 4 vCPUs (AMD EPYC).", "ωB97X-D3(BJ) relaxations of a neutral species, with its vibrations, and its single points in four functionals and with spin–orbit coupling, and its ions at that structure, its Hartree–Fock orbitals and its dipole in small fields, in PySCF (11 atoms): 2,296 s on 8 vCPUs (Intel Xeon).", "ωB97X-D3(BJ) relaxations of a cation, with its vibrations, and its single points in four functionals and with spin–orbit coupling, in PySCF (11 atoms): 4,639 s on 8 vCPUs (AMD EPYC).", "ωB97X-D3(BJ) relaxations of an anion, with its vibrations, and its single points in four functionals and with spin–orbit coupling, in PySCF (11 atoms): 5,118 s on 8 vCPUs (Intel Xeon)."]}